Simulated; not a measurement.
{"formula": "KGaGe", "space_group": "P-6m2", "property": "refractive index and optical absorption", "method": {"name": "r²SCAN by independent particles, moved to HSE06's gap, without excitons, local fields, phonons or spin–orbit coupling", "program": "dft", "known_error": "In our tests on 54 crystals with direct gaps over 1.2 eV, it missed the refractive index measured below the gap by 3% on average, while Abbe numbers were about a quarter too high, and absorption near the edge was often only half the measured."}, "caution": "Some of these results are doubtful; see the notes after them.", "values": {"refractive_index_at_long_wavelengths": 3.84, "electronic_permittivity": 14.7, "refractive_index_at_589_nm": 2.66, "refractive_index_at_589_nm_by_polarisation": {"across c": 2.95, "along c": 2.43}, "birefringence_at_long_wavelengths": 2.17, "birefringence_at_589_nm": 0.52, "abbe_number": null, "onset_of_direct_absorption_at_1_per_μm_eV": 0.97, "onset_above_band_gap_eV": 0.49, "onset_of_direct_absorption_at_10_per_μm_eV": 1.09, "direct_absorption_at_589_nm_per_μm": 40, "efficiency_of_an_ideal_solar_cell_0.5_μm_thick_by_direct_absorption_percent": 10.0}, "structure": {"cell": {"a": 4.215, "c": 5.45}, "sites": [["K", "1a", 0, 0, 0], ["Ga", "1d", "1/3", "2/3", 0.5], ["Ge", "1f", "2/3", "1/3", 0.5]], "relaxed_in": "r²SCAN", "starting_structure": "a calculated one from the Alexandria database"}, "ground_state": {"method": "r²SCAN", "program": "dft", "energy_above_hull_meV_per_atom": 0, "magnetic_order": "none"}, "notes_on_the_results": {"notes": ["Every transition is moved up by 0.33 eV, which makes the least direct gap 0.96 eV, as in HSE06. The band gap in HSE06 is 0.48 eV, and without phonons nothing is absorbed between the two.", "The transition across r²SCAN's least direct gap, at Γ, is allowed: its Kane energy 2|p|²/m is 13.74 eV, as a mean over polarisations (21 across c and 0.00 along c). That is summed over the 2 transitions within about 0.03 eV of the lowest.", "Some polarisation reaches 1 per μm at 0.96 eV, and at 2.17 eV all of them do, a spread of 1.20 eV. By axis, it is first reached at 0.96 eV across c and 2.17 eV along c.", "Up to 8 eV, the mean ε₂, smoothed by 0.1 eV, has peaks of 17 at 1.3 eV, 17 at 3.5 eV and 4.2 at 7.1 eV.", "Light of 589 nm lies above the direct gap, so the index there is the real part of a complex one, which we haven't tested and which can change fast with the wavelength. The mean index doesn't rise from 656 nm to 486, where it is 2.97 and 2.58, so it has no Abbe number.", "Sunlight (AM1.5G) offers 66.8 mA/cm² above the band gap of 0.48 eV, of which a film 500 nm thick on a mirror, with no reflection at its front, absorbs 49.7 by direct transitions. With only the radiative loss of a perfect absorber with that gap, a film's efficiency would be 10.0%. With so indirect a gap a real film also absorbs with a phonon's help, as silicon does, and could be far more efficient.", "Spin–orbit coupling, which is left out, narrows the band gap by 0.09 eV, and may move the onsets by as much.", "The onsets share the error of HSE06's gap. In our tests on 27 semiconductors to which it gave under 1 eV, HSE06 missed the measured gap by 0.2 eV on average.", "The remaining notes are on the crystal's structure and ground state.", "In r²SCAN, a gap as narrow as this crystal's is often half the real one, or less."]}, "run_times": {"this_property": ["HSE06 single point with band energies (3 atoms, 245 k-points, bands at 6 k-points): 19 s on 16 vCPUs (Intel Xeon).", "r²SCAN single point with independent-particle optics (3 atoms, 567 k-points, 34 bands, k·p interpolation between the k-points): 16 s on 4 vCPUs (Intel Xeon).", "r²SCAN single point with independent-particle optics (3 atoms, 567 k-points, 1 k-point for the optics, 6 empty bands): 7 s on 4 vCPUs (Intel Xeon).", "Together these used 6.6 vCPU-minutes."]}}